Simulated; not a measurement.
{"formula": "TiAl3", "space_group": "I4/mmm", "property": "core-level shift in X-ray photoemission", "of": {"line": "Ti 2p", "reference": "titanium, in space group 194"}, "method": {"name": "r²SCAN without spin–orbit coupling, with a core electron lifted to the Fermi level on one atom in a supercell of 36 atoms, and the valence electrons relaxed (ΔSCF). Our own script subtracts the reference crystal's result", "program": "VASP 6.6.1", "known_error": "In our tests on 43 lines of metals it missed the measured shifts by 0.3 eV on average, and Pd's and Pt's in intermetallics were about 0.6 too high."}, "notes": ["A positive shift is a higher binding energy than the reference's. The initial-state part is from the level's depth in the ground state, and the screening part is positive where the hole is screened less well than in the reference. Satellites, vibrations and surfaces are left out.", "The level's depth is from the crystal's own cell, and the screening part from two runs of the supercell with the same settings, with the hole and without. There the hole's atom is a species of its own, and the others may have softer PAW files.", "The reference was calculated at its measured structure."], "caution": "The crystal's structure or ground state is in some doubt; see the notes after the results.", "structure": {"cell": {"a": 3.824, "c": 8.562}, "sites": [["Ti", "2a", 0, 0, 0], ["Al", "2b", 0, 0, 0.5], ["Al", "4d", 0, 0.5, 0.25]], "relaxed_in": "r²SCAN", "starting_structure": "a calculated one from the Materials Project"}, "values": {"binding_energy_from_the_fermi_level_eV": 453.48, "binding_energy_shift_eV": -0.32, "initial_state_part_eV": -0.36, "screening_part_eV": 0.04, "counted_from": "the Fermi level", "reference_counted_from": "the Fermi level"}, "ground_state": {"method": "r²SCAN", "program": "our DFT code", "energy_above_hull_meV_per_atom": 9, "magnetic_order": "none"}, "notes_on_the_results": {"notes": ["The remaining notes are on the crystal's structure and ground state.", "The crystal lies 9 meV per atom above another structure of this formula, in space group I4/mmm too but with its atoms arranged differently."]}, "run_times": {"this_property": ["VASP, r²SCAN ground state with its core levels, 2 runs: 37 s (2 atoms, 6,776 k-points) and 55 s (4 atoms, 3,456 k-points) on 16 vCPUs (AMD EPYC).", "VASP, r²SCAN ΔSCF core-level binding energy from a ground state and a core-hole run, 2 runs (36 atoms): 4.3 min (45 k-points) and 8.3 min (4×4×4 k-mesh) on 16 vCPUs (AMD EPYC).", "Together these used 3.8 vCPU-hours.", "Its runs, timed or not, include those on its reference."]}}